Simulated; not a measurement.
{"title": "A matched pair for the selective deposition of HfO₂: HfCp(OMe)₃, with SiMe₂(NMe₂)₂ as the inhibitor, on W(110) and on SiO₂", "precursor": "HfCp(OMe)₃ [(cyclopentadienyl)trimethoxohafnium]", "inhibitor": "SiMe₂(NMe₂)₂ [bis(dimethylamino)dimethylsilane]", "co-reactant": "H₂O [water]", "series": ["Selective deposition: each precursor, after SiMe₂(NMe₂)₂ [bis(dimethylamino)dimethylsilane], on two surfaces. The first is bare W(110), and the second is amorphous SiO₂ with 4.1 OH per nm²", "Selective deposition: HfCp(OMe)₃ [(cyclopentadienyl)trimethoxohafnium], after each inhibitor, on two surfaces. The first is bare W(110), and the second is amorphous SiO₂ with 4.1 OH per nm²"], "method": "Plane-wave PAW DFT, on periodic slabs. Learned potentials quenched any glass and proposed the poses and paths, and r²SCAN+rVV10 refined the lowest, so it gives the structures, bond lengths and charges. The other functionals' energies are single points on those structures, with hybrids only where the slab has a gap. A lower pose or path may exist, and only a few sorts of first reaction were searched. On a layer those were up to three sorts at what is left of the surface, and one attack on the inhibitor.", "known_errors": "Such calculations failed our test of whether they predict a measured selectivity. A kinetic rule, which we fixed beforehand, turned their energies into a call of growth on one surface, on the other, or with no selectivity. It was right for 22 of 50 published cases (44%), where always saying “no selectivity” is right for 25. Of the 25 selective cases it got 6 and had 3 backwards, and it called 9 of the other 25 selective. Where all the functionals agreed it was right for 19 of 38. On 24 further cases it got 11, as does that same guess. This tests the slabs, the energies and that rule together, and says nothing of any one energy's accuracy. The simpler comparisons of rates that are given here weren't tested themselves, and neither they nor the methods' agreement should be read as a forecast of whether or where a film grows. Each surface is one small, ideal patch, which is taken to stay as it is. A rate is that of the most reactive site that was found, however scarce, so a face with few such sites can seem as reactive as one with many. Steps, grain boundaries, dirt, later reactions, the precursor's decomposition in the gas and the growth of nuclei are left out, so a ratio of first steps' rates isn't a film's selectivity. This method's transition states missed our check against measurements: r²SCAN+rVV10 put 18 of 19, mostly of small molecules on silicon and metals, lower against the gas than experiments do, and was off by 0.38 eV on average (76% of their mean size, or 3.7 decades in a rate at 250 °C), and rev-vdW-DF2 by 0.30 eV (59%). A second check judged r²SCAN+rVV10's mean errors by pass marks that we fixed beforehand. Its measurements are mostly of small molecules, and its desorptions mostly of weakly bound ones, near 200 K. The 55 free-energy barriers to desorption from metals were 22% off, mostly too high, which passes, but is no better than guessing one value for all (rev-vdW-DF2 was 30% off, mostly too low, and misses). Without Au and Ag r²SCAN+rVV10's error is 32%, which would miss. The 31 on bare oxides and graphite were 18% off, which passes (rev-vdW-DF2 was 29% off, and misses). The 20 prefactors of desorption were 1.5 decades off, mostly too high, which only just passes, but is no better than guessing one value for all. The 16 free-energy barriers to a first reaction on metals were 26% off, mostly too low, which misses (rev-vdW-DF2 was 26% off, mostly too low, and misses). The 14 free-energy barriers to a layer's decomposition on metals were 51% off, mostly too high, which misses, and is no better than guessing one value for all (rev-vdW-DF2 was 50% off, and misses). The worst was four times too high, in a perfect layer that left its fragments no free site, and 3 more layers gave no value. The 10 chances that a precursor reacts at a collision were 4.2 decades off, too high in 8, which misses, and is no better than guessing one value for all (rev-vdW-DF2 was 4.0 decades off, too high in 8, and misses). About half of those references are our estimates from the dose that saturates a face, whereas the calculation is for its best site. The 12 chances that H₂ or CH₄ reacts at a collision with a metal were 1.6 decades off, too high in 12, which passes (rev-vdW-DF2 was 1.0 decades off, too high in 10, and passes). The 43 full layers' densities were 27% off, which misses. On metals the outcome was right for 42 of 43 molecules that react on heating, and 18 of 27 that leave whole, which misses. Another 5 of its slowest cases hadn't ended. No rate was checked for a precursor of Mo, Ru or Hf, on a native oxide, or for any precursor on a layer. The SiO₂ slab isn't in its lowest form. The values here count from the slab as it was prepared, unless they say otherwise.", "definitions": "Energies are electronic ones, in eV, with no zero-point term. A binding energy, a top and a reaction energy count from the surface and the molecule apart, and are negative where they lie lower. A reaction's top is its highest saddle, or what stands in for one, and its products may lie higher still. Its barrier is that top above the whole molecule's bound state, as it's given. No barrier was searched between that state and the gas or a path's start, so the desorption barrier is taken as the binding's size. A reaction's values are those of the site where its path was followed, and its product may lie lower at another. A table of the fastest reaction's rates takes each method's own fastest at each temperature. But on a layer each reaction's way in from the gas was followed too, and gives the top where it's the harder step. A layer's loss counts from the intact layer, with any co-reactant apart. It's that of one of the better-held molecules, so a weaker one may go sooner, and the last ones later. A method that has no value for it is given r²SCAN+rVV10's in the fates. Those and the uptakes are a freshly dosed layer's, before any co-reactant. A star marks what is bound to the surface, and ·H a molecule or ligand that has taken up a hydrogen.", "rates": {"about": "Rates are by transition-state theory, from each named method's energies on r²SCAN+rVV10's structures, with a value for each temperature. The spread is the range of the methods' logarithms. rev-vdW-DF2 and optB88-vdW are close kin, so their agreement shows little. Gases are ideal, with their translation, rigid rotation, symmetry number and spin. Calculated vibrations are r²SCAN+rVV10's harmonic ones, of the whole molecule and of the surface's light atoms that it engages. A small imaginary one counts as real, and any under 50 cm⁻¹ is raised to that. Estimated vibrations come from a rule of ours, which turns a gas's rigid motions into soft vibrations and is fitted to calculated ones, so their prefactors are only typical ones. On 919 calculated states, most of them outside that fit, it misses the free energy's thermal part by 12% on average (about 13-fold in a rate at 280 °C), and by far more with bulky ligands, so it's shifted to match a like calculated state where there is one. For a bulky precursor that is bonded or reacting on an insulator's layer, that shift instead comes from fits of ours to how tightly its structure is held, made on about 4,000 calculated states. With each face left out in turn, they miss those states' thermal part by 5% on average (about threefold in a rate at 250 °C). They're less sure in the most crowded states, and at a top that is no saddle. On a conductor's layer the same fits are used, and are less sure, since they were made on insulators. They're corrected there by half of their mean miss on the clean face, for that precursor or else for others. Every site is taken to cover 0.2 nm², to match the calculated one, to ignore its neighbours and to trap each molecule that strikes it while it's empty. Desorption follows from that by detailed balance. “At once” marks a constant over kT/h, about 10¹³ s⁻¹, where this theory fails and no spread is given. A reaction's rate is how fast an unreacted site is converted for good, if that were its only reaction. A product can fall back until its by-product leaves, or until a further step uses it up, which is assumed to take a second. Only the time that a site spends unreacted is counted, so a rate can exceed that step's. A layer's group that leaves as a molecule counts as lost only once it's in the gas. An H atom that splits off an arriving molecule on a metal is assumed not to return. The rate includes the wait for a molecule, so it can't exceed the collisions, and methods that all reach that limit may still differ on the barrier. Tunnelling, other conformers and a weakly bound molecule's free gliding are left out, so the spread isn't the whole error. These are single steps on an ideal face, and not rates of growth.", "celsius": [150, 250, 350], "pressures_Pa": {"precursor": 10, "inhibitor": 100, "co-reactant": 100}}, "surfaces": {"W(110)": {"is": "bare W(110)", "work_function_eV": {"r²SCAN+rVV10": 4.99}}, "SiO₂": {"is": "amorphous SiO₂ with 4.1 OH per nm²", "note": "This is one patch of 1.5 nm² of one glass, whose sites differ from each other and from other patches'. It has strained small rings, and hollows about 5 Å deep.", "slab's_band_edges_from_the_vacuum_eV": {"r²SCAN+rVV10": {"highest_filled": -8.15, "lowest_empty": -1.93}, "HSE06-D3(BJ)": {"highest_filled": -9.09, "lowest_empty": -1.75}}}}, "precursor_on_the_clean_surfaces": {"W(110)": {"cell": "1.13 nm², 64 atoms before the gas, 3×3 k-points and 540 eV", "whole_molecule": {"held_by": "4 bonds between its Hf and the face's W and 3 bonds between its O and the face's W", "shortest_distances_Å": {"its Hf to the face's W": 2.79, "its O to the face's W": 2.05}, "its_most_stretched_bond": "Hf–O, by 14%", "bader_charge_of_the_bound_molecule_e": -0.52, "binding_energy_eV": {"r²SCAN+rVV10": -3.86, "rev-vdW-DF2": -3.3, "optB88-vdW": -3.37, "spread": "0.56 eV (15%)"}, "vibrations": "calculated", "desorption": {"log10_prefactor_per_second_at_250_C": 23.2, "log10_rate_constant_per_second": {"r²SCAN+rVV10": [-21.8, -13.2, -7.4], "rev-vdW-DF2": [-15.2, -7.9, -2.9], "optB88-vdW": [-16.0, -8.5, -3.5], "spread": [6.6, 5.3, 4.5]}}}, "fastest_reaction_by_r²SCAN+rVV10_at_250_C": {"equation": "HfCp(OMe)₃ → HfC₈H₁₂O₃* + H* + H*, in which further bonds part too", "sort": "scission of one of its C–H bonds", "lengths_at_its_top_Å": {"C–H, parting": 1.32}, "bader_charge_of_the_gas's_atoms_at_its_end_e": -2.83, "barrier_eV": {"r²SCAN+rVV10": 0.56, "rev-vdW-DF2": 0.63, "optB88-vdW": 0.94, "spread": "0.38 eV (68%)"}, "top_eV": {"r²SCAN+rVV10": -3.29, "rev-vdW-DF2": -2.67}, "reaction_energy_eV": {"r²SCAN+rVV10": -6.22, "rev-vdW-DF2": -5.36, "optB88-vdW": -5.14, "spread": "1.08 eV (17%)"}, "vibrations": "calculated and estimated", "log10_prefactor_per_second_at_250_C": 11.9, "notes_on_the_results": {"doubts": ["Bonds other than its own changed too, and the energies include that."]}}, "log10_rate_of_the_fastest_reaction_per_site_per_second": {"r²SCAN+rVV10": [4.1, 4.1, 4.1], "rev-vdW-DF2": [4.1, 4.1, 4.1], "optB88-vdW": [3.8, 4.1, 4.1], "spread": [0.3, 0.0, 0.0]}, "other_reactions": [{"equation": "HfCp(OMe)₃ → Hf(C₅H₅)(OMe)₂* + OMe*", "r²SCAN+rVV10": {"reaction_energy_eV": -4.01}, "notes_on_the_results": {"doubts": ["At 250 °C its product mostly falls back."]}}, {"equation": "HfCp(OMe)₃ → Hf(OMe)₃* + C₅H₅*", "doubts": ["Some of these results are doubtful; see the notes after them."], "r²SCAN+rVV10": {"reaction_energy_eV": -4.22}, "notes_on_the_results": {"doubts": ["Its reaction energy is that of a lower form of the product, to which no way was calculated."]}}]}, "SiO₂": {"cell": "1.45 nm², 101 atoms before the gas, 1×1 k-points and 540 eV", "whole_molecule": {"held_by": "2 hydrogen bonds between its O and the face's H", "shortest_distances_Å": {"its O to the face's H": 1.59}, "its_most_stretched_bond": "Hf–O, by 3%", "bader_charge_of_the_bound_molecule_e": 0.09, "binding_energy_eV": {"r²SCAN+rVV10": -1.45, "rev-vdW-DF2": -1.36, "optB88-vdW": -1.67, "HSE06-D3(BJ)": -1.58, "ωB97M-V": -1.44, "spread": "0.31 eV (21%)"}, "vibrations": "calculated", "desorption": {"log10_prefactor_per_second_at_250_C": 22.1, "log10_rate_constant_per_second": {"r²SCAN+rVV10": [6.0, 9.1, 11.1], "rev-vdW-DF2": [7.1, 10.0, 11.9], "optB88-vdW": [3.4, 7.0, 9.4], "HSE06-D3(BJ)": [4.4, 7.8, 10.1], "ωB97M-V": [6.1, 9.2, 11.2], "spread": [3.7, 3.0, 2.5]}}}, "fastest_reaction_by_r²SCAN+rVV10_at_250_C": {"equation": "O–H* + HfCp(OMe)₃ → O–Hf(C₅H₅)(OMe)₂* + MeOH", "sort": "exchange of its OMe with the face's O–H", "lengths_at_its_top_Å": {"O–H, parting": 1.1, "H–O, forming": 1.33, "Hf–O, forming": 2.29}, "barrier_eV": {"r²SCAN+rVV10": 0.31, "rev-vdW-DF2": 0.36, "optB88-vdW": 0.4, "HSE06-D3(BJ)": 0.41, "ωB97M-V": 0.37, "spread": "0.10 eV (32%)"}, "top_eV": {"r²SCAN+rVV10": -1.14, "rev-vdW-DF2": -1.0, "optB88-vdW": -1.27, "HSE06-D3(BJ)": -1.17, "ωB97M-V": -1.08, "spread": "0.27 eV (24%)"}, "reaction_energy_with_the_by_product_in_the_gas_eV": {"r²SCAN+rVV10": -1.13, "rev-vdW-DF2": -1.07, "optB88-vdW": -1.27, "HSE06-D3(BJ)": -1.31, "ωB97M-V": -1.18, "spread": "0.24 eV (21%)"}, "desorption_barrier_of_the_by_product_eV": {"r²SCAN+rVV10": 0.64, "rev-vdW-DF2": 0.51, "optB88-vdW": 0.62, "HSE06-D3(BJ)": 0.51, "ωB97M-V": 0.64, "spread": "0.13 eV (20%)"}, "vibrations": "calculated", "log10_prefactor_per_second_at_250_C": 12.6}, "log10_rate_of_the_fastest_reaction_per_site_per_second": {"r²SCAN+rVV10": [4.1, 4.1, 3.5], "rev-vdW-DF2": [4.1, 3.8, 2.5], "optB88-vdW": [4.1, 4.1, 4.0], "HSE06-D3(BJ)": [4.1, 4.1, 3.7], "ωB97M-V": [4.1, 4.0, 3.1], "spread": [0.0, 0.3, 1.5]}, "other_reactions": [{"equation": "O–H* + HfCp(OMe)₃ → O–Hf(OMe)₃* + CpH", "r²SCAN+rVV10": {"reaction_energy_with_the_by_product_in_the_gas_eV": -0.88}}]}}, "inhibitor_on_the_clean_surfaces": {"W(110)": {"cell": "1.13 nm², 64 atoms before the gas, 3×3 k-points and 510 eV", "whole_molecule": {"held_by": "2 bonds between its N and the face's W", "shortest_distances_Å": {"its N to the face's W": 2.38}, "its_most_stretched_bond": "Si–N, by 5%", "bader_charge_of_the_bound_molecule_e": -0.11, "binding_energy_eV": {"r²SCAN+rVV10": -1.95, "rev-vdW-DF2": -1.6, "optB88-vdW": -1.61, "spread": "0.35 eV (18%)"}, "vibrations": "calculated", "desorption": {"log10_prefactor_per_second_at_250_C": 20.9, "log10_rate_constant_per_second": {"r²SCAN+rVV10": [-1.4, 2.9, 5.7], "rev-vdW-DF2": [2.7, 6.2, 8.5], "optB88-vdW": [2.5, 6.1, 8.4], "spread": [4.1, 3.3, 2.8]}}}, "fastest_reaction_by_r²SCAN+rVV10_at_250_C": {"equation": "SiMe₂(NMe₂)₂ → C₆H₁₇N₂Si* + H*, by C–H scission", "sort": "scission of one of its C–H bonds", "lengths_at_its_top_Å": {"C–H, parting": 1.41}, "bader_charge_of_the_gas's_atoms_at_its_end_e": -0.96, "barrier_eV": {"r²SCAN+rVV10": 0.21, "rev-vdW-DF2": 0.23, "optB88-vdW": 0.34, "spread": "0.13 eV (62%)"}, "top_eV": {"r²SCAN+rVV10": -1.74, "rev-vdW-DF2": -1.37, "optB88-vdW": -1.27, "spread": "0.47 eV (27%)"}, "vibrations": "calculated and estimated", "log10_prefactor_per_second_at_250_C": 12.4}, "log10_rate_of_the_fastest_reaction_per_site_per_second": {"r²SCAN+rVV10": [5.3, 5.3, 5.2], "rev-vdW-DF2": [5.3, 5.3, 5.2], "optB88-vdW": [5.3, 5.3, 5.2], "spread": [0.0, 0.0, 0.0]}, "other_reactions": [{"equation": "SiMe₂(NMe₂)₂ → SiMe₂(NMe₂)* + NMe₂*", "doubts": ["Some of these results are doubtful; see the notes after them."], "notes_on_the_results": {"doubts": ["On its path the molecule comes near its periodic image, so the values include that contact.", "Its reaction energy is that of a lower form of the product, to which no way was calculated."]}}]}, "SiO₂": {"cell": "1.45 nm², 101 atoms before the gas, 1×1 k-points and 540 eV", "whole_molecule": {"held_by": "2 hydrogen bonds between its N and the face's H", "shortest_distances_Å": {"its N to the face's H": 1.6}, "bader_charge_of_the_bound_molecule_e": 0.17, "binding_energy_eV": {"r²SCAN+rVV10": -1.3, "rev-vdW-DF2": -1.23, "optB88-vdW": -1.45, "HSE06-D3(BJ)": -1.28, "ωB97M-V": -1.21, "spread": "0.24 eV (18%)"}, "vibrations": "calculated", "desorption": {"log10_prefactor_per_second_at_250_C": 20.2, "log10_rate_constant_per_second": {"r²SCAN+rVV10": [5.7, 8.5, 10.3], "rev-vdW-DF2": [6.5, 9.1, 10.9], "optB88-vdW": [3.9, 7.0, 9.1], "HSE06-D3(BJ)": [5.9, 8.6, 10.4], "ωB97M-V": [6.7, 9.3, 11.0], "spread": [2.8, 2.3, 1.9]}}}, "fastest_reaction_by_r²SCAN+rVV10_at_250_C": {"equation": "O–H* + SiMe₂(NMe₂)₂ → O–SiMe₂(NMe₂)* + HNMe₂", "sort": "exchange of its NMe₂ with the face's O–H", "lengths_at_its_top_Å": {"O–H, parting": 1.95, "H–N, forming": 1.02, "Si–O, forming": 2.2}, "barrier_eV": {"r²SCAN+rVV10": 0.5, "rev-vdW-DF2": 0.55, "optB88-vdW": 0.45, "HSE06-D3(BJ)": 0.6, "ωB97M-V": 0.35, "spread": "0.25 eV (50%)"}, "top_eV": {"r²SCAN+rVV10": -0.8, "rev-vdW-DF2": -0.68, "optB88-vdW": -0.99, "HSE06-D3(BJ)": -0.69, "ωB97M-V": -0.86, "spread": "0.31 eV (39%)"}, "desorption_barrier_of_the_by_product_eV": {"r²SCAN+rVV10": 0.41, "rev-vdW-DF2": 0.37, "optB88-vdW": 0.54, "HSE06-D3(BJ)": 0.41, "ωB97M-V": 0.45, "spread": "0.17 eV (41%)"}, "vibrations": "calculated", "log10_prefactor_per_second_at_250_C": 11.3}, "log10_rate_of_the_fastest_reaction_per_site_per_second": {"r²SCAN+rVV10": [3.6, 2.3, 1.4], "rev-vdW-DF2": [2.3, 1.2, 0.4], "optB88-vdW": [4.6, 4.1, 2.9], "HSE06-D3(BJ)": [2.3, 1.2, 0.4], "ωB97M-V": [4.4, 2.9, 1.8], "spread": [2.3, 2.9, 2.5]}}}, "inhibitor_layers": {"W(110)": {"form": "a layer of SiC₄H₁₂N and C₂H₆N from SiMe₂(NMe₂)₂, held by Si–W and N–W bonds (SiMe₂(NMe₂)₂ → SiC₄H₁₂N* + C₂H₆N*)", "molecules_in_the_cell": 2, "molecules_per_nm2": 1.3, "height_Å": 4.6, "bonds_to_the_face_of_its_largest_fragment": {"Si–W": {"for_each_molecule": 2.0, "mean_Å": 2.73}, "N–W": {"for_each_molecule": 1.0, "mean_Å": 2.28}}, "share_of_the_face_hidden_from_above": 0.83, "widest_opening_from_above_Å": 2.0, "widest_opening_with_one_missing_Å": 6.2, "energy_of_adding_the_first_eV": {"r²SCAN+rVV10": -3.34, "rev-vdW-DF2": -3.0, "optB88-vdW": -2.93, "spread": "0.41 eV (12%)"}, "loss_by_heat": {"equation": "C₄H₁₂NSi* → CH₃* + C₃H₉NSi*", "doubts": ["Only the scission of one of each molecule's Si–C bonds was searched. Its other bonds may part far sooner.", "Some of these results are doubtful; see the notes after them."], "top_eV": {"r²SCAN+rVV10": 0.74, "rev-vdW-DF2": 0.73, "optB88-vdW": 0.76, "spread": "0.03 eV (4%)"}, "reaction_energy_eV": {"r²SCAN+rVV10": 0.48, "rev-vdW-DF2": 0.46, "optB88-vdW": 0.49, "spread": "0.03 eV (6%)"}, "vibrations": "calculated and estimated", "log10_rate_of_crossing_its_top_per_molecule_per_second": {"r²SCAN+rVV10": [4.2, 5.9, 7.0], "rev-vdW-DF2": [4.4, 6.0, 7.1], "optB88-vdW": [4.0, 5.7, 6.9], "spread": [0.4, 0.3, 0.2]}, "notes_on_the_results": {"doubts": ["By r²SCAN+rVV10 at 250 °C its product mostly falls back, so its rate of crossing is an upper limit on its decomposing by this path.", "In C₄H₁₂NSi* → CH₃* + C₃H₉NSi* nothing was followed to the gas. Its products lie where the path ended, which may be far above their lowest places. So the molecule may decompose nearly as fast as it crosses that top."]}}, "loss_by_H₂O": {"equation": "C₄H₁₂NSi* + H₂O → C₄H₁₃NOSi + H*", "doubts": ["Some of these results are doubtful; see the notes after them."], "top_eV": {"r²SCAN+rVV10": -0.08, "rev-vdW-DF2": 0.04, "optB88-vdW": 0.07, "spread": "0.15 eV"}, "reaction_energy_with_the_by_product_in_the_gas_eV": {"r²SCAN+rVV10": 0.48, "rev-vdW-DF2": 0.45, "optB88-vdW": 0.45, "spread": "0.03 eV (6%)"}, "vibrations": "calculated", "log10_rate_per_molecule_per_second": {"r²SCAN+rVV10": [-5.7, -0.9, 2.3], "rev-vdW-DF2": [-2.1, 1.9, 2.4], "optB88-vdW": [-2.4, 1.7, 2.1], "spread": [3.6, 2.8, 0.3]}, "notes_on_the_results": {"doubts": ["Its path passes through a minimum at -1.71 eV in r²SCAN+rVV10, and its rate includes the wait there, with another state's vibrations standing in for that minimum's.", "The layer is crowded, in that its weakest molecule gains 0.4 eV less than a lone one in r²SCAN+rVV10. Any one molecule's loss can relieve that, so a fast loss may only thin the layer."]}}}, "SiO₂": {"form": "a layer of SiC₄H₁₂N from SiMe₂(NMe₂)₂, held by Si–O bonds, in place of some of the face's H (SiMe₂(NMe₂)₂ + H* → SiC₄H₁₂N* + C₂H₇N)", "molecules_in_the_cell": 3, "molecules_per_nm2": 2.1, "height_Å": 3.8, "bonds_to_the_face": {"Si–O": {"for_each_molecule": 1.0, "mean_Å": 1.68}}, "share_of_the_face_hidden_from_above": 0.74, "widest_opening_from_above_Å": 4.0, "widest_opening_with_one_missing_Å": 6.1, "face's_protons_left_in_the_cell": {"O–H": 3}, "energy_of_adding_the_first_eV": {"r²SCAN+rVV10": -1.47, "rev-vdW-DF2": -1.4, "optB88-vdW": -1.56, "HSE06-D3(BJ)": -1.49, "ωB97M-V": -1.41, "spread": "0.16 eV (11%)"}, "loss_by_heat": {"equation": "C₄H₁₂NOSi* + H* → C₄H₁₃NOSi", "doubts": ["Some of these results are doubtful; see the notes after them."], "top_eV": {"r²SCAN+rVV10": 2.06, "rev-vdW-DF2": 1.89, "optB88-vdW": 1.96, "HSE06-D3(BJ)": 2.03, "ωB97M-V": 2.03, "spread": "0.17 eV (8%)"}, "reaction_energy_with_the_by_product_in_the_gas_eV": {"r²SCAN+rVV10": 2.52, "rev-vdW-DF2": 2.26, "optB88-vdW": 2.59, "HSE06-D3(BJ)": 2.54, "ωB97M-V": 2.56, "spread": "0.33 eV (13%)"}, "vibrations": "calculated", "log10_rate_per_molecule_per_second": {"r²SCAN+rVV10": [-11.2, -6.6, -3.4], "rev-vdW-DF2": [-9.2, -4.9, -2.0], "optB88-vdW": [-10.5, -5.7, -2.6], "HSE06-D3(BJ)": [-10.9, -6.3, -3.2], "ωB97M-V": [-10.9, -6.3, -3.2], "spread": [2.0, 1.7, 1.4]}, "notes_on_the_results": {"doubts": ["Another proposed path, which might be lower, came to nothing in DFT.", "A path with a saddle 0.22 eV lower was passed over, for its poorer product or its other stages.", "The layer is crowded, in that its weakest molecule gains 0.5 eV less than a lone one in r²SCAN+rVV10. Any one molecule's loss can relieve that, so a fast loss may only thin the layer."]}}, "loss_by_H₂O": {"equation": "C₄H₁₂NSi* + H₂O → C₄H₁₃NOSi + H*", "doubts": ["Some of these results are doubtful; see the notes after them."], "top_eV": {"r²SCAN+rVV10": 0.93, "rev-vdW-DF2": 0.92, "optB88-vdW": 0.92, "HSE06-D3(BJ)": 1.05, "ωB97M-V": 1.04, "spread": "0.13 eV (14%)"}, "reaction_energy_with_the_by_product_in_the_gas_eV": {"r²SCAN+rVV10": 0.35, "rev-vdW-DF2": 0.25, "optB88-vdW": 0.52, "HSE06-D3(BJ)": 0.47, "ωB97M-V": 0.52, "spread": "0.27 eV (77%)"}, "vibrations": "calculated", "log10_rate_per_molecule_per_second": {"r²SCAN+rVV10": [-10.5, -8.3, -6.8], "rev-vdW-DF2": [-10.3, -8.2, -6.7], "optB88-vdW": [-10.3, -8.2, -6.7], "HSE06-D3(BJ)": [-11.8, -9.4, -7.7], "ωB97M-V": [-11.7, -9.3, -7.7], "spread": [1.5, 1.2, 1.0]}, "notes_on_the_results": {"doubts": ["The layer is crowded, in that its weakest molecule gains 0.5 eV less than a lone one in r²SCAN+rVV10. Any one molecule's loss can relieve that, so a fast loss may only thin the layer."]}}}}, "precursor_on_a_full_layer": {"W(110)": {"note": "These take the layer as given, though r²SCAN+rVV10 doesn't show it to stay at 150 or 250 or 350 °C.", "cell": "1.48 nm², with 138 atoms in the slab and its layer, 2×2 k-points and a cutoff of 540 eV", "not_searched": ["The clean face's reaction HfCp(OMe)₃ → Hf(OMe)₃* + C₅H₅* wasn't searched here."], "whole_molecule": {"held_by": "no bond or hydrogen bond, going by distances", "shortest_distances_Å": {"its Hf to an inhibitor's H": 3.32}, "height_of_its_Hf_above_the_undisturbed_layer's_highest_heavy_atom_Å": 2.8, "bader_charge_of_the_bound_molecule_e": -0.02, "binding_energy_eV": {"r²SCAN+rVV10": -0.66, "rev-vdW-DF2": -0.53, "optB88-vdW": -0.79, "spread": "0.26 eV (39%)"}, "vibrations": "estimated", "desorption": {"log10_rate_constant_per_second": {"r²SCAN+rVV10": [11.8, "at once", "at once"], "rev-vdW-DF2": ["at once", "at once", "at once"], "optB88-vdW": [10.3, 11.8, 12.9]}}}, "fastest_reaction_by_r²SCAN+rVV10_at_250_C": {"equation": "HfCp(OMe)₃ → C₈H₁₃HfO₃* + H*, by C–H scission", "doubts": ["Some of these results are doubtful; see the notes after them."], "sort": "scission of one of its C–H bonds", "lengths_at_its_top_Å": {"C–H, parting": 1.57}, "barrier_eV": {"r²SCAN+rVV10": 1.42, "rev-vdW-DF2": 1.45, "optB88-vdW": 1.52, "spread": "0.10 eV (7%)"}, "reaction_energy_eV": {"r²SCAN+rVV10": -0.14, "rev-vdW-DF2": 0.17, "optB88-vdW": 0.0, "spread": "0.31 eV (221%)"}, "vibrations": "estimated", "log10_prefactor_per_second_at_250_C": 8.5, "notes_on_the_results": {"doubts": ["By r²SCAN+rVV10 at 250 °C its H could return within a second, so its rate holds only if that H is carried off."]}}, "log10_rate_of_the_fastest_reaction_per_site_per_second": {"r²SCAN+rVV10": [-14.3, -12.7, -11.6], "rev-vdW-DF2": [-16.2, -14.3, -12.9], "optB88-vdW": [-14.0, -12.4, -11.4], "spread": [2.2, 1.9, 1.5]}, "other_reactions": [{"equation": "HfCp(OMe)₃ → Hf(C₅H₅)(OMe)₂* + OMe*", "doubts": ["Some of these results are doubtful; see the notes after them."], "r²SCAN+rVV10": {"reaction_energy_eV": 0.72}, "notes_on_the_results": {"doubts": ["At 250 °C its product mostly falls back.", "Its saddle wasn't followed down to the reactants and the products.", "The search moved inhibitors by up to 2.4 Å across the face, and the energies include that. No barrier to those moves was calculated, so the layer may block more than this shows."]}}]}, "SiO₂": {"cell": "1.45 nm², with 152 atoms in the slab and its layer, 1×1 k-points and a cutoff of 540 eV", "not_searched": ["The clean face's reaction O–H* + HfCp(OMe)₃ → O–Hf(OMe)₃* + CpH wasn't searched here."], "whole_molecule": {"held_by": "hydrogen bonding of its O to the face's H", "shortest_distances_Å": {"its O to the face's H": 1.66}, "height_of_its_Hf_above_the_undisturbed_layer's_highest_heavy_atom_Å": 0.3, "bader_charge_of_the_bound_molecule_e": 0.04, "binding_energy_eV": {"r²SCAN+rVV10": -0.76, "rev-vdW-DF2": -0.61, "optB88-vdW": -1.04, "HSE06-D3(BJ)": -0.77, "ωB97M-V": -0.92, "spread": "0.43 eV (57%)"}, "vibrations": "estimated", "desorption": {"log10_prefactor_per_second_at_250_C": 18.3, "log10_rate_constant_per_second": {"r²SCAN+rVV10": [10.6, 12.1, 13.1], "rev-vdW-DF2": [12.4, "at once", "at once"], "optB88-vdW": [7.2, 9.4, 10.8], "HSE06-D3(BJ)": [10.5, 12.0, 13.0], "ωB97M-V": [8.7, 10.5, 11.8], "spread": [5.2, null, null]}}}, "fastest_reaction_by_r²SCAN+rVV10_at_250_C": {"equation": "O–H* + HfCp(OMe)₃ → O–Hf(C₅H₅)(OMe)₂* + MeOH", "sort": "exchange of its OMe with the face's O–H", "lengths_at_its_top_Å": {"O–H, parting": 1.07, "H–O, forming": 1.37, "Hf–O, forming": 2.5}, "barrier_eV": {"r²SCAN+rVV10": 0.61, "rev-vdW-DF2": 0.78, "optB88-vdW": 0.74, "HSE06-D3(BJ)": 0.76, "ωB97M-V": 0.63, "spread": "0.17 eV (28%)"}, "reaction_energy_with_the_by_product_in_the_gas_eV": {"r²SCAN+rVV10": -0.18, "rev-vdW-DF2": 0.05, "optB88-vdW": -0.34, "HSE06-D3(BJ)": -0.22, "ωB97M-V": -0.43, "spread": "0.48 eV (267%)"}, "desorption_barrier_of_the_by_product_eV": {"r²SCAN+rVV10": 0.47, "rev-vdW-DF2": 0.34, "optB88-vdW": 0.47, "HSE06-D3(BJ)": 0.3, "ωB97M-V": 0.5, "spread": "0.20 eV (43%)"}, "vibrations": "calculated and estimated", "log10_prefactor_per_second_at_250_C": 8.3}, "log10_rate_of_the_fastest_reaction_per_site_per_second": {"r²SCAN+rVV10": [-4.8, -5.0, -5.2], "rev-vdW-DF2": [-8.6, -8.1, -7.8], "optB88-vdW": [-2.9, -3.5, -3.9], "HSE06-D3(BJ)": [-6.4, -6.3, -6.3], "ωB97M-V": [-3.1, -3.6, -4.0], "spread": [5.7, 4.6, 3.9]}, "other_reactions": [{"equation": "O–[C₄H₁₂NSi]* + HfCp(OMe)₃ → O–Hf(C₅H₅)(OMe)₂* + [C₄H₁₂NSi]OMe, where the inhibitor's group is in square brackets", "doubts": ["Some of these results are doubtful; see the notes after them."], "r²SCAN+rVV10": {"reaction_energy_with_the_by_product_in_the_gas_eV": -0.08}, "notes_on_the_results": {"doubts": ["Its saddle wasn't followed down to the reactants and the products."]}}]}}, "precursor_on_a_layer_with_one_molecule_missing": {"W(110)": {"note": "These take the layer as given, though r²SCAN+rVV10 doesn't show it to stay at 150 or 250 or 350 °C.", "cell": "1.48 nm², with 111 atoms in the slab and its layer, 2×2 k-points and a cutoff of 540 eV", "not_searched": ["No further reaction was searched, since in the learned potential the precursor reacts freely with the face itself."], "whole_molecule": {"held_by": "bonding of its Hf to the face's W, bonding of its O to the face's W, bonding of its C to the face's W and bonding of its H to the face's W", "shortest_distances_Å": {"its O to the face's W": 2.1, "its Hf to the face's W": 2.93}, "height_of_its_Hf_above_the_undisturbed_layer's_highest_heavy_atom_Å": -1.2, "bader_charge_of_the_bound_molecule_e": -1.13, "binding_energy_eV": {"r²SCAN+rVV10": -2.82, "rev-vdW-DF2": -2.27, "optB88-vdW": -2.26, "spread": "0.56 eV (20%)"}, "vibrations": "estimated", "desorption": {"log10_prefactor_per_second_at_250_C": 23.4, "log10_rate_constant_per_second": {"r²SCAN+rVV10": [-9.7, -3.4, 0.9], "rev-vdW-DF2": [-3.2, 1.9, 5.3], "optB88-vdW": [-3.1, 2.0, 5.4], "spread": [6.6, 5.4, 4.5]}}}, "fastest_reaction_by_r²SCAN+rVV10_at_250_C": {"equation": "HfCp(OMe)₃ → C₈H₁₃HfO₃* + H*, by C–H scission", "sort": "scission of one of its C–H bonds", "lengths_at_its_top_Å": {"C–H, parting": 1.52}, "barrier_eV": {"r²SCAN+rVV10": 0.1, "rev-vdW-DF2": 0.09, "optB88-vdW": 0.11, "spread": "0.02 eV (20%)"}, "top_eV": {"r²SCAN+rVV10": -2.72, "rev-vdW-DF2": -2.18, "optB88-vdW": -2.15, "spread": "0.57 eV (21%)"}, "reaction_energy_eV": {"r²SCAN+rVV10": -3.86, "rev-vdW-DF2": -3.23, "optB88-vdW": -3.2, "spread": "0.66 eV (17%)"}, "vibrations": "estimated", "log10_prefactor_per_second_at_250_C": 13.2}, "log10_rate_of_the_fastest_reaction_per_site_per_second": {"r²SCAN+rVV10": [4.1, 4.1, 4.1], "rev-vdW-DF2": [4.1, 4.1, 4.1], "optB88-vdW": [4.1, 4.1, 4.1], "spread": [0.0, 0.0, 0.0]}}, "SiO₂": {"cell": "1.45 nm², with 135 atoms in the slab and its layer, 1×1 k-points and a cutoff of 540 eV", "not_searched": ["The clean face's reaction O–H* + HfCp(OMe)₃ → O–Hf(OMe)₃* + CpH wasn't searched here."], "whole_molecule": {"held_by": "no bond or hydrogen bond, going by distances", "shortest_distances_Å": {"its H to the face's O": 2.46}, "height_of_its_Hf_above_the_undisturbed_layer's_highest_heavy_atom_Å": -0.1, "bader_charge_of_the_bound_molecule_e": 0.01, "binding_energy_eV": {"r²SCAN+rVV10": -0.89, "rev-vdW-DF2": -0.78, "optB88-vdW": -1.15, "HSE06-D3(BJ)": -0.95, "ωB97M-V": -0.98, "spread": "0.37 eV (42%)"}, "vibrations": "estimated", "desorption": {"log10_prefactor_per_second_at_250_C": 18.3, "log10_rate_constant_per_second": {"r²SCAN+rVV10": [9.1, 10.9, 12.1], "rev-vdW-DF2": [10.3, 11.9, 12.9], "optB88-vdW": [5.9, 8.3, 9.9], "HSE06-D3(BJ)": [8.3, 10.2, 11.5], "ωB97M-V": [8.0, 10.0, 11.3], "spread": [4.4, 3.6, 3.0]}}}, "fastest_reaction_by_r²SCAN+rVV10_at_250_C": {"equation": "O–H* + HfCp(OMe)₃ → O–Hf(C₅H₅)(OMe)₂* + MeOH", "sort": "exchange of its OMe with the face's O–H", "lengths_at_its_top_Å": {"O–H, parting": 1.15, "H–O, forming": 1.26, "Hf–O, forming": 2.33}, "barrier_eV": {"r²SCAN+rVV10": 0.25, "rev-vdW-DF2": 0.38, "optB88-vdW": 0.29, "HSE06-D3(BJ)": 0.34, "ωB97M-V": 0.23, "spread": "0.15 eV (60%)"}, "top_eV": {"r²SCAN+rVV10": -0.63, "rev-vdW-DF2": -0.41, "optB88-vdW": -0.86, "HSE06-D3(BJ)": -0.61, "ωB97M-V": -0.74, "spread": "0.45 eV (71%)"}, "reaction_energy_with_the_by_product_in_the_gas_eV": {"r²SCAN+rVV10": -0.51, "rev-vdW-DF2": -0.4, "optB88-vdW": -0.73, "HSE06-D3(BJ)": -0.68, "ωB97M-V": -0.71, "spread": "0.33 eV (65%)"}, "desorption_barrier_of_the_by_product_eV": {"r²SCAN+rVV10": 0.43, "rev-vdW-DF2": 0.27, "optB88-vdW": 0.43, "HSE06-D3(BJ)": 0.23, "ωB97M-V": 0.43, "spread": "0.20 eV (47%)"}, "vibrations": "calculated and estimated", "log10_prefactor_per_second_at_250_C": 9.1, "notes_on_the_results": {"doubts": ["The search met a form of the layer that lies 0.30 eV below the one that it was given, and its energies count from that."]}}, "log10_rate_of_the_fastest_reaction_per_site_per_second": {"r²SCAN+rVV10": [1.9, 0.5, -0.4], "rev-vdW-DF2": [-0.7, -1.6, -2.2], "optB88-vdW": [4.0, 2.7, 1.4], "HSE06-D3(BJ)": [1.7, 0.4, -0.5], "ωB97M-V": [3.2, 1.6, 0.5], "spread": [4.7, 4.3, 3.6]}, "notes_on_the_results": {"doubts": ["The search met a form of the layer that lies 0.30 eV below the one that it was given, and its energies count from that."]}}}, "comparison": {"about": "These are calculated steps on ideal slabs, and no forecast of whether or where a film grows, even where the methods agree. A rule that we built on such steps called 22 of 50 published cases of selective deposition rightly (44%), where always saying “no selectivity” gets 25. What follows comes from the same states as the rates above. The precursor's uptake is how often an empty site gains it for at least a second. Where the bound molecule stays that long, every collision is assumed to count, less any that a calculated saddle before that state turns back. Otherwise it's the collisions times the chance of its likeliest reaction that leaves its central atom there. It has a range where a product can fall back or carry that atom off, or where the whole molecule, if it ignored its neighbours, would fill most sites but leaves within a second, as the further step that uses that state up takes a second or no time. Where r²SCAN+rVV10 has a by-product leave within that second, its calculated exit is the further step, and gives no range. By our own criterion the inhibitor stays where a lone molecule takes the layer's form within 100 s at 100 Pa, and then can't return to the gas within a second. A form that loses an H to a metal, or an acidic one to a bare metallic nitride's N or a metal's adsorbed O (whose hop to the metal is assumed), stays instead unless it's over 0.2 eV uphill in free energy, with that H adsorbed or gone as H₂ at 0.1 Pa, and always where we lack the H's energy. The layer is then taken to be complete, unless heat removes one of its molecules, or takes one over the top of a scission on a metal (other than a β hydrogen's), within a second, which may only thin it, and the precursor then has no rate. Nor has it where a form that wouldn't last crosses such a top, or loses one of two fragments other than H, sooner than it returns to the gas. Otherwise, where no form stays the surface is taken to be clean, though a few molecules may still break there, and where only another form does, whose layer wasn't calculated, the precursor has no rate. A layer is full by our own cut-off on what a further molecule gains, and a missing molecule's site is as it was before the inhibitor came. Further bonds, cross-links and reactions of a molecule's leftover ligands are left out, and only a few sorts of loss were searched. A form that has given off a by-product is assumed not to return, though on a hydroxylated oxide it might, by taking a neighbouring OH's proton.", "the_inhibitor's_fate": {"W(110)": {"note": "These leave out a possible way of decomposing, which wasn't searched.", "r²SCAN+rVV10": ["thins or decomposes", "thins or decomposes", "thins or decomposes"], "rev-vdW-DF2": ["thins or decomposes", "thins or decomposes", "thins or decomposes"], "optB88-vdW": ["thins or decomposes", "thins or decomposes", "thins or decomposes"]}, "SiO₂": {"r²SCAN+rVV10": ["stays", "stays", "stays"], "rev-vdW-DF2": ["stays", "stays", "stays"], "optB88-vdW": ["stays", "stays", "stays"], "HSE06-D3(BJ)": ["stays", "stays", "stays"], "ωB97M-V": ["stays", "stays", "stays"]}}, "log10_of_the_precursor's_uptake_on_W(110)_over_that_on_SiO₂": {"without the inhibitor": {"r²SCAN+rVV10": [0.0, 0.0, 0.6], "rev-vdW-DF2": [0.0, 0.3, 1.6], "optB88-vdW": [0.0, 0.0, 0.1], "spread": [0.0, 0.3, 1.5]}}, "at_250_C": {"the inhibitor": "By r²SCAN+rVV10, on W(110) the inhibitor thins or decomposes, and on SiO₂ it stays. On W(110) heat breaks up a better-held molecule of the layer in very roughly 10^-6 s (C₄H₁₂NSi* → CH₃* + C₃H₉NSi*, +0.5 eV), though its fragments may rejoin. What that leaves can differ from the calculated gap. On W(110) H₂O removes a better-held molecule of the layer in about 10^1 s (C₄H₁₂NSi* + H₂O → C₄H₁₃NOSi + H*, +0.5 eV), which may only thin it, as it's crowded. What that leaves can differ from the calculated gap. On SiO₂ one more molecule would still lower the free energy, by up to 0.5 eV, so a real layer may be denser, and may block better. On SiO₂ each of its molecules keeps a reactive group on its Si, whose further reactions are left out.", "without the inhibitor": "By r²SCAN+rVV10, on W(110) the precursor binds by 3.9 eV and stays, and is assumed to be taken up at every collision, which is an upper limit, as any barrier on its way in is left out. On SiO₂ the precursor is taken up by reacting (O–H* + HfCp(OMe)₃ → O–Hf(C₅H₅)(OMe)₂* + MeOH), at about 10^4 s⁻¹. Its calculated uptake is within tenfold on the two by all 3 methods. It's over 1 s⁻¹ on both by all 3 methods."}}, "run_times": {"about": "Measured hours of all the calculations that this pair draws on, most of which other records share. A card is a GPU.", "programs": ["dft", "dft", "PET-MAD-S 1.6.0", "dft-python", "simple-dftd3 1.7"], "r²SCAN+rVV10": {"core_hours": 1782.09, "card_hours": 0.21}, "rev-vdW-DF2": {"core_hours": 162.63}, "optB88-vdW": {"core_hours": 250.8}, "HSE06-D3(BJ)": {"core_hours": 44.98, "card_hours": 0.13}, "ωB97M-V": {"core_hours": 97.91, "card_hours": 0.25}, "searches, and other runs": {"core_hours": 792.42, "card_hours": 0.24}}}